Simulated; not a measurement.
{"formula": "Li4UO5", "space_group": "I4/m", "property": "point defect", "of": {"defect": "interstitial O"}, "method": {"name": "r²SCAN supercell at one k-point, searched from several starting structures in PBEsol, relaxed in VASP, given its energies by single points in our DFT code, corrected for its size, and set against HSE06's band edges", "program": "VASP 6.6.1 for the supercells' structures, with our DFT code for their energies, our DFT code for the band edges and the permittivity, and pydefect 0.10.1 for the correction", "known_error": "This sort of defect wasn't checked systematically, but donors' levels deeper than 0.1 eV were 0.4 eV from measured ones on average, and anion vacancies' 0.6 eV; formation energies were 0.5 eV off for Schottky and Frenkel pairs, nearly all in halides, and a like calculation of neutral oxygen vacancies was 0.8 eV off. All those tests but the oxygen vacancies' had VASP's energies for the supercells, and not our DFT code's. The cells weren't relaxed again in our DFT code, which would usually change the energies only slightly. A capture's relaxation and emission peak are more sensitive to that."}, "notes": ["Charges from +2 to −2 were calculated, in a supercell of 80 atoms whose images lie 9.5 Å apart. There, at one mean-value k-point, away from Γ, VASP relaxed 16 defect structures with PBEsol, and then, with r²SCAN, the best at each charge that the defect held. A relaxation stops, often at its first step in the second functional, once it is predicted to gain under 4 meV more in the first or 8 meV in the second, and that gain is counted. One that runs out of steps may have up to 50 meV left. The size correction (after Kumagai and Oba) uses a static permittivity of 13 to 22 by axis.", "O₂ is taken as no richer than at 1000 K and 1 bar, and all else is at 0 K.", "The remaining notes are on the crystal's structure and ground state.", "Where empty 5f levels set the gap, that in r²SCAN can be far narrower than a hybrid functional's, and we haven't tested it against measurement.", "With spin–orbit coupling a gap in r²SCAN is usually too narrow, so it needn't be nearer the real one than the gap without."], "caution": "Some of these results are doubtful; see the notes after them.", "values": {"host_band_gap_eV": 4.03, "stable_charges": [2, 1, 0, -2], "transition_levels": [{"charges": "+2/+1", "above_valence_band_eV": 0.07, "below_conduction_band_eV": 3.96}, {"charges": "+1/0", "above_valence_band_eV": 0.8, "below_conduction_band_eV": 3.24}, {"charges": "0/-2", "above_valence_band_eV": 3.02, "below_conduction_band_eV": 1.02}], "formation_energy_with_fermi_level_at_valence_band_top_eV": {"+2": 1.4, "+1": 1.47, "0": 2.27, "-1": 5.53, "-2": 8.3}, "formation_energy_with_fermi_level_in_mid_gap_eV": 2.27, "growth_for_these_energies": {"favours_the_defect": "most", "chemical_potentials_from_elements_at_0_K_eV": {"O": -1.1}, "in_equilibrium_with": ["O₂ gas at 1000 K and 1 bar"]}, "opposite_growth": {"chemical_potentials_from_elements_at_0_K_eV": {"O": -2.92}, "in_equilibrium_with": ["solid Li₆UO₆ from the Materials Project", "solid Li₃UO₄ from the Materials Project"], "adds_to_formation_energy_eV": 1.82}, "unpaired_electrons": {"+2": 0, "+1": 1, "0": 0, "-2": 0}, "capture_of_a_carrier": {"charge_before": -2, "captures": "hole", "zero_phonon_line_eV": 2.78, "relaxation_energy_eV": 1.55, "mean_phonon_energy_meV": 43, "huang_rhys_factor": 36.3, "classical_barrier_to_nonradiative_capture_eV": 0.25, "emission_peak_if_radiative_eV": 1.23, "emission_width_at_300_K_eV": 0.73}}, "structure": {"cell": {"a": 6.689, "c": 4.44}, "sites": [["Li", "8h", 0.1854, 0.4191, 0], ["U", "2a", 0, 0, 0], ["O", "2b", 0, 0, 0.5], ["O", "8h", 0.0868, 0.7112, 0]], "relaxed_in": "r²SCAN", "starting_structure": "a calculated one from the Materials Project"}, "ground_state": {"method": "r²SCAN", "program": "our DFT code", "energy_above_hull_meV_per_atom": 0, "magnetic_order": "none"}, "notes_on_the_results": {"notes": ["Aligned by the mean electrostatic potential, HSE06's valence-band top lies 0.79 eV below r²SCAN's, and its conduction-band bottom 0.89 eV above r²SCAN's, whose gap is 2.36 eV with the supercell's settings. These values leave out spin–orbit coupling, which narrows the ground state's gap by 0.42 eV. Unless it is said below, a deep level stays put while those edges move, so its depth changes by that edge's shift.", "The formation energies and levels are from single points in our DFT code with r²SCAN, at the same k-point, on the structures that VASP relaxed: the perfect cell's and the defect's at charges of +2, +1, 0, −1 and −2. The elements' energies are our DFT code's too, as the chemical potentials are. The structures, the spins, the orbitals that decide which states count and the relaxation that follows a capture are VASP's. So are r²SCAN's own gap and band edges above, and the energy by which the perfect crystal traps a carrier, which therefore compares only roughly with the energies here.", "The level (0/−2) takes more than one electron at once (negative U), and there the charge −1 lies 0.24 eV higher.", "At a charge of −2, it has 3 Li at 1.91 to 1.98 Å and 1 U at 2.06 Å, and 2 O atoms have moved 0.7 to 0.8 Å away from it. At a charge of 0, it has 1 O at 1.47 Å, and one O atom has moved 0.9 Å away from it. At a charge of +1, with one unpaired electron and 66% of the atoms' spin on two O, it has 1 O at 1.37 Å. At a charge of +2, it has 2 O at 1.45 to 1.50 Å, and one Li atom has moved 0.8 Å away from it.", "From its element at 0 K, whatever else that would form, it costs 1.10 eV less.", "At a charge of −2 the defect can capture a hole from the valence-band top, which frees 2.78 eV. The atoms then move, by 3.9 amu^½ Å in mass-weighted distance, and give 1.55 eV to phonons, so the emission peaks at 1.23 eV. Of that relaxation, 0.36 eV is the correction for the cell's size, mostly for the ions' polarisation beyond it. The motion and its forces are only those within the cell. By the forces that set off that motion, the phonons' mean energy is 43 meV, and so the Huang–Rhys factor is 36. That makes the band 0.60 eV wide at half its height in the cold, and 0.73 eV at 300 K. The two states' parabolas cross 0.25 eV up, which is the classical barrier to capture without light. Any error in HSE06's gap passes into these energies. This capture is at the level (−1/−2), 2.78 eV above the valence-band top and 1.25 eV below the conduction-band bottom. That isn't among the levels above, since the state at a charge of −1 misses being stable by 0.24 eV where it comes nearest. In that state, with one unpaired electron and 62% of the atoms' spin on one O, it has 3 Li at 1.89 to 2.40 Å, 2 O at 2.12 to 2.18 Å and 2 U at 2.45 to 2.53 Å. Stiff modes rule the phonons' mean energy, so the Huang–Rhys factor is a lower bound. The hole is taken from its band's edge, though by this method it first traps itself in this crystal, by 0.39 eV, which would lower the zero-phonon line by as much. In our tests in GaN, this method's emission peaks were 0.15 to 0.9 eV too low.", "Much of the conduction-band bottom lies on U, whose 5f levels r²SCAN misplaces, so the defect's levels are less sure than usual. That near the valence-band top, and at so high a charge, (+2/+1) may not lie in the gap at all, given the error of the correction for the cell's size.", "The level (+2/+1) lies inside r²SCAN's own valence band, and would leave the gap if it moved with that edge to HSE06's. By this method, the last hole at a charge of +2 is bound hardly more deeply, if at all, than one that traps itself in the perfect crystal, which gains 0.39 eV with its self-interaction avoided. So it may belong or pass to the host, and that charge may not be stable. Each charge's spin was chosen at a k-point that splits degenerate levels, and in PBEsol unless another came close there, so a higher one may be the true one. Only its likeliest places were calculated, so a lower one may have been missed. Only the nearest neighbours are listed, so longer bonds may be left out. HSE06 often makes so wide a gap too narrow, by a few tenths of an eV or, in the widest, by over 2 eV, so levels may lie further from one edge or both than is given, and one just inside the true gap may be missed. The edges' error also passes into the formation energies of charged states, and of those with a shallow or localised carrier.", "The remaining notes are on the crystal's structure and ground state.", "Learned potentials relaxed some other structures of this formula and put them higher, and DFT didn't calculate them, so one may still be lower."]}, "run_times": {"this_property": ["Our DFT code, r²SCAN single point, 7 runs: from 4 s (10 atoms, 96 k-points) to 1.8 min (81 atoms, 1 k-point, spin-polarised, charged cell) on 4 vCPUs, summing to 5.4 min.", "Our DFT code, HSE06 single point with band energies (10 atoms, 5×5×5 k-mesh, bands at 5 k-points): 42 s on 16 vCPUs (AMD EPYC).", "Our DFT code, r²SCAN single point with band energies (10 atoms, 7×7×7 k-mesh, bands at 4 k-points): 9 s on 4 vCPUs (AMD EPYC).", "Our DFT code, r²SCAN DFPT Γ-point phonons, permittivity and Born charges with their ground state (10 atoms, 160 k-points, 640-point k-mesh for the field's response in a reduced basis, 1,024-point k-mesh for the sum of the electric susceptibility): 1.9 min on 16 vCPUs (AMD EPYC).", "pydefect, finite-size charge corrections, 18 runs: 2 to 4 s each on 4 vCPUs (Intel Xeon), summing to 41 s.", "Its runs, timed or not, include those on the perfect crystal, and any on an element, but not those behind its hull of competing phases."]}}